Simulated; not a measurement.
{"formula": "Cu2CdGeTe3S", "space_group": "Cm", "property": "point defect", "of": {"defect": "F on Te's site", "site": ["Te", "2a", 0.6253, 0, 0.1921]}, "method": {"name": "DD-RSH-CAM supercell at one k-point, with the atoms held where r²SCAN+rVV10 left them after a search in PBEsol, and corrected for its size", "program": "VASP 6.6.1, with our DFT code for the band gap and the permittivities, and pydefect 0.10.1 for the correction", "known_error": "Seventeen donors' levels were 0.19 eV from measured ones on average, but the six deeper than 0.1 eV were 0.4 off and the worst 1.7."}, "notes": ["Those differ slightly, which adds to the error of any difference between the runs, and can by itself fail a check.", "Only the nearest neighbours are listed, so longer bonds may be left out.", "The remaining notes are on the crystal's structure and ground state.", "The ground state's two gaps alone don't show whether spin–orbit coupling has inverted the bands.", "r²SCAN+rVV10 puts Cu's and Ag's filled d levels too high, so such a compound's gap is typically 0.6 to 1.1 eV too narrow, and can close."], "caution": "Some of these results are doubtful; see the notes after them.", "values": {"host_band_gap_eV": 0.9, "stable_charges": [1, -1], "transition_levels": [{"charges": "+1/-1", "above_valence_band_eV": 0.76, "below_conduction_band_eV": 0.13}]}, "structure": {"cell": {"a": 8.445, "b": 8.477, "c": 7.086, "beta": 125.56}, "sites": [["Cu", "4b", 0, 0.2242, 0], ["Cd", "2a", 0.4713, 0, 0.4572], ["Ge", "2a", 0.0076, 0, 0.4664], ["Te", "2a", 0.6253, 0, 0.1921], ["Te", "4b", 0.1309, 0.2377, 0.7524], ["S", "2a", 0.0962, 0, 0.2144]], "relaxed_in": "r²SCAN+rVV10", "starting_structure": "a calculated one from the Open Quantum Materials Database"}, "ground_state": {"method": "r²SCAN+rVV10", "program": "our DFT code", "energy_above_hull_meV_per_atom": 34, "magnetic_order": "none"}, "notes_on_the_results": {"notes": ["Charges from +1 to −1 were calculated, in a supercell of 48 atoms whose images lie 11.0 Å apart. There, at one mean-value k-point, away from Γ, VASP relaxed twelve defect structures with PBEsol, and then, with r²SCAN+rVV10, the best at each charge that the defect held. A relaxation stops, often at its first step in the second functional, once it is predicted to gain under 4 meV more in the first or 8 meV in the second, and that gain is counted. One that runs out of steps may have up to 50 meV left. The size correction (after Kumagai and Oba) uses a static permittivity of 12.4 to 13.9 by axis, from our DFT code's perturbation theory with r²SCAN. That functional gives this crystal a direct gap of only 0.28 eV, so the permittivity is a rough one, from a coarse k-mesh that avoids the points of high symmetry. Of two sites it is on the one that is lowest at a charge of +1, by 0.12 eV in PBEsol. Its other charges were started only there, and on another site its levels may differ.", "VASP then ran DD-RSH-CAM on two of the defect's structures and on the perfect cell, with the atoms held. Those are the states that were stable in r²SCAN or might become so, and the hybrid hasn't tested any other charge. The valence-band top is the perfect cell's highest level, moved by r²SCAN's step from its k-point to the true top, and the gap of 0.9 eV is DD-RSH-CAM's by our DFT code. These values leave out spin–orbit coupling, which narrows the ground state's gap by 0.08 eV. DD-RSH-CAM's share of exact exchange falls from 100% at short range to 8% at long range, which is the inverse of the crystal's electronic permittivity, and is half way between at 0.4 Å. In our tests DD-RSH-CAM gives Cu₂O its measured gap, but makes those of CuCl, CuBr and CuI 0.5 to 0.8 eV too wide.", "As the Fermi level rises through the gap, the defect's charge goes from +1 to −1. (+1/−1) lies 0.76 eV above the valence-band top and 0.13 eV below the conduction-band bottom. It takes more than one electron at once (negative U), and there the charge 0 lies 0.12 eV higher by a hydrogen-like estimate.", "Counting from the valence-band top, the study from r²SCAN+rVV10's energies, in HSE06's gap of 0.8 eV, has (+1/−1) at 0.46 eV. That puts (+1/−1) 0.30 eV below HSE06's conduction-band bottom.", "At a charge of +1, it has 1 Ge at 1.79 Å, where Te had 2 Cu at 2.60 Å, 1 Ge at 2.63 Å and 1 Cd at 2.84 Å (of which 2 Cu are now 3.61 to 3.65 Å away and 1 Cd is now 3.79 Å away), and lies 1.0 Å off the site. At a charge of −1, it has 1 Cu at 2.09 Å and 1 Cd at 2.15 Å, where Te had 2 Cu at 2.60 Å, 1 Ge at 2.63 Å and 1 Cd at 2.84 Å (of which 1 Cu is now 3.97 Å away and 1 Ge is now 2.89 Å away), and lies 1.1 Å off the site.", "At a charge of +1, DD-RSH-CAM leaves a force of 0.8 eV/Å, net of any in the perfect cell, on an atom, so that state might gain up to some tenths of an eV by relaxing."]}, "run_times": {"this_property": ["Our DFT code, r²SCAN DFPT permittivity and Born charges with their ground state (8 atoms, 200 k-points, further k-points of its own for the field's response): 2.9 min on 16 vCPUs (AMD EPYC).", "Our DFT code, RPA@r²SCAN dielectric matrix at one q-point with its ground state (8 atoms, 4 k-points, 861 empty bands, 150 eV screening cutoff): 17 s on 16 vCPUs (AMD EPYC).", "Our DFT code, DD-RSH-CAM single point, 2 runs (8 atoms, 75 k-points): 70 s to 2.0 min each on 16 vCPUs.", "Our DFT code, DD-RSH-CAM's screened stand-in single point with band energies (8 atoms, 75 k-points, bands at 3 k-points): 2.1 min on 16 vCPUs (AMD EPYC).", "Our DFT code, r²SCAN single point, 2 runs (8 atoms): 8 s (48 k-points) and 20 s (200 k-points) on 4 vCPUs (AMD EPYC).", "Our DFT code, r²SCAN single point with band energies (8 atoms, 120 k-points, bands at 172 k-points): 15 s on 16 vCPUs (AMD EPYC).", "Our DFT code, r²SCAN single point with band energies, 2 runs (8 atoms): 13 s (120 k-points, bands at 10 k-points) and 16 s (100 k-points, bands at 4 k-points) on 4 vCPUs.", "Our DFT code, HSE06 single point with band energies, 2 runs (8 atoms, 75 k-points): 62 s (bands at 3 k-points) and 2.4 min (bands at 5 k-points) on 16 vCPUs.", "Our DFT code, HSE06 single point (8 atoms, 75 k-points): 70 s on 16 vCPUs (AMD EPYC).", "Our DFT code, r²SCAN DFPT permittivity and Born charges with their ground state (8 atoms, 45 k-points): 10 min on 4 vCPUs (Intel Xeon 6975P-C).", "Our DFT code, r²SCAN DFPT Γ-point phonons with their ground state (8 atoms, 45 k-points): 47 min on 4 vCPUs (Intel Xeon 6975P-C).", "pydefect, finite-size charge corrections, 13 runs: 1 to 3 s each on 4 vCPUs, summing to 30 s.", "Its runs, timed or not, include those on the perfect crystal, and the semilocal search for the defect's structures."]}}